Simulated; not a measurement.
{"formula": "FrTl4F5", "space_group": "C2/m", "property": "refractive index and optical absorption", "method": {"name": "r²SCAN by independent particles, moved to HSE06's gap, without excitons, local fields, phonons or spin–orbit coupling", "program": "dft", "known_error": "In our tests on 54 crystals with direct gaps over 1.2 eV, it missed the refractive index measured below the gap by 3% on average, while Abbe numbers were about a quarter too high, and absorption near the edge was often only half the measured."}, "notes": ["The onsets share the error of HSE06's gap. In our tests on ten halides of Tl or Pb, HSE06 without spin–orbit coupling missed the measured gap by 0.3 eV on average, either way.", "In our tests on five halides of Tl or Pb, HSE06's gap with the coupling was 0.4 to 1.0 eV narrower than the measured one.", "Coordinates of k are in the reciprocal axes of the conventional cell.", "The remaining notes are on the crystal's structure and ground state.", "Nearly all the compounds of Fr from which the hull is built are copies of like elements' compounds, so a missing competing phase is likelier than usual.", "Without spin–orbit coupling, the gap in r²SCAN of a halide of Tl or Pb is typically about 10% too narrow.", "With spin–orbit coupling a gap in r²SCAN is usually too narrow, so it needn't be nearer the real one than the gap without."], "caution": "Some of these results are doubtful; see the notes after them.", "values": {"refractive_index_at_long_wavelengths": 1.92, "electronic_permittivity": 3.7, "refractive_index_at_589_nm": 1.99, "birefringence_at_long_wavelengths": 0.005, "birefringence_at_589_nm": 0.006, "abbe_number": 19, "onset_of_direct_absorption_at_1_per_μm_eV": 4.07, "onset_above_band_gap_eV": 0.04, "onset_of_direct_absorption_at_10_per_μm_eV": 4.17, "direct_absorption_at_589_nm_per_μm": 0, "efficiency_of_an_ideal_solar_cell_0.5_μm_thick_by_direct_absorption_percent": 0.0}, "structure": {"cell": {"a": 13.44, "b": 4.014, "c": 9.852, "beta": 119.2}, "sites": [["Fr", "2a", 0, 0, 0], ["Tl", "4i", 0.1934, 0, 0.7937], ["Tl", "4i", 0.3948, 0, 0.585], ["F", "2c", 0, 0, 0.5], ["F", "4i", 0.2087, 0, 0.3319], ["F", "4i", 0.3718, 0, 0.0887]], "relaxed_in": "r²SCAN", "starting_structure": "a guess, made by putting other elements into another crystal's structure, with its cell estimated from like compounds, by learned potentials and a fit to DFT's volumes"}, "ground_state": {"method": "r²SCAN", "program": "dft", "energy_above_hull_meV_per_atom": 53, "magnetic_order": "none"}, "notes_on_the_results": {"notes": ["Every transition is moved up by 0.65 eV, which makes the least direct gap 4.07 eV, as in HSE06. The band gap in HSE06 is 4.03 eV, and without phonons nothing is absorbed between the two.", "The transition across r²SCAN's least direct gap, at a point near k = (0.03, 0, 0.29), is allowed: its Kane energy 2|p|²/m is 2.60 eV, as a mean over polarisations.", "The polarisations' onsets lie close together: their spread, from where one reaches 1 per μm to where all do, is 0.07 eV.", "Up to 11 eV, the mean ε₂, smoothed by 0.1 eV, has peaks of 3.2 at 5.2 eV, 4.1 at 6.4 eV and 4.3 at 8.9 eV.", "Spin–orbit coupling, which is left out, narrows the least direct gap by 0.17 eV, and may move the onsets by as much."]}, "run_times": {"this_property": ["HSE06 single point with band energies (10 atoms, 24 k-points, bands at 2 k-points): 16 s on 16 vCPUs (Intel Xeon).", "r²SCAN single point with independent-particle optics, 2 runs (10 atoms, 81 k-points): 27 s (1 k-point for the optics, 20 empty bands) and 15 min (44 empty bands, k·p interpolation between the k-points) on 4 vCPUs (Intel Xeon).", "Together these used 64 vCPU-minutes."]}}